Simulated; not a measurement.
{"formula": "Y3CuGeSe7", "space_group": "P6_3", "property": "Bader charges", "method": {"name": "r²SCAN, with Bader's analysis of the density", "program": "our DFT code", "known_error": "In our tests on over 100 crystals, our DFT code's and VASP's mean charges of an element differed by 0.01 e in the median, and by about 0.3 e at most, in perchlorates, where our DFT code's match a calculation with all the electrons."}, "notes": ["Sites are numbered by element in the order of the structure's list, and are given only where an element's atoms differ by 0.05 e or more.", "A Bader charge is not an oxidation state: in a salt it's usually smaller, and in an alloy it also counts how the atoms share the space.", "Our own script averages the atoms' charges, and gives any maximum of the density on a bond between two like atoms of a non-metal or metalloid to those atoms.", "The remaining notes are on the crystal's structure and ground state.", "r²SCAN puts Cu's and Ag's filled d levels too high, so such a compound's gap is typically 0.6 to 1.1 eV too narrow, and can close."], "structure": {"cell": {"a": 10.267, "c": 6.18}, "sites": [["Y", "6c", 0.1406, 0.3573, 0], ["Cu", "2a", 0, 0, 0.4282], ["Ge", "2b", "1/3", "2/3", 0.5832], ["Se", "2b", "1/3", "2/3", 0.2038], ["Se", "6c", 0.0938, 0.5724, 0.7456], ["Se", "6c", 0.1064, 0.2615, 0.4491]], "relaxed_in": "r²SCAN", "starting_structure": "a calculated one from the Materials Project"}, "values": {"mean_charges_e": {"Y": 1.98, "Cu": 0.27, "Ge": 1.03, "Se": -1.03}, "charges_of_unlike_sites_e": {"Se1": -0.95, "Se2": -0.93, "Se3": -1.16}, "mean_basin_volumes_Å3": {"Y": 15.5, "Cu": 14.5, "Ge": 14.3, "Se": 29.5}}, "ground_state": {"method": "r²SCAN", "program": "our DFT code", "energy_above_hull_meV_per_atom": 9, "magnetic_order": "none"}, "run_times": {"this_property": ["Our DFT code, r²SCAN single point with Bader charges (24 atoms, 96 k-points): 30 s on 16 vCPUs (AMD EPYC)."]}}